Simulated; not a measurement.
{"formula": "PdCu3", "space_group": "Pm-3m", "property": "relaxed structure and ground state", "method": {"name": "PBEsol", "program": "VASP 6.6.1", "in_general": "The crystal is relaxed with density functional theory in VASP, a plane-wave PAW code, using PBEsol, a GGA functional, with spin. DFT starts from a learned potential's guess (PET-MAD or PET-OMat) where that lies near the starting structure, and from the starting structure too where the guess goes far. A few collinear magnetic orders are tried wherever a moment survives, and the relaxation keeps the starting symmetry unless such an order lowers it. All this is at 0 K, for perfectly ordered crystals, without zero-point energy, spin–orbit coupling, a Hubbard U or long-range dispersion forces. VASP gives the energies, forces and stresses, and our own optimiser moves the atoms and the cell, with the stress corrected for the finite cutoff."}, "values": {"volume_Å3_per_atom": 12.22, "density_g_per_cm3": 10.09, "formation_energy_eV_per_atom": -0.098, "band_gap_eV": 0.0, "magnetic_order": "none"}, "structure": {"cell": {"a": 3.656}, "sites": [["Pd", "1a", 0, 0, 0], ["Cu", "3c", 0, 0.5, 0.5]], "relaxed_in": "PBEsol", "starting_structure": "a measured one from the Crystallography Open Database", "before_relaxation": {"space_group": "Pm-3m", "cell": {"a": 3.69}, "sites": [["Pd", "1a", 0, 0, 0], ["Cu", "3c", 0, 0.5, 0.5]]}}, "measured": ["Measured at an unlisted temperature: a = 3.690 Å (Wyckoff, The Structure of Crystals, second edition, 1931; COD 5910109). Cells that old were often given in kX units, and so may be 0.2% too short. The relaxed volume is 2.7% smaller."], "notes_on_the_results": {"notes": ["Relaxed PdCu₃: space group Pm-3m, 4 atoms in the primitive cell, 12.22 Å³ per atom, 10.09 g/cm³", "Neighbours: Pd has 12 Cu at 2.59 Å [cuboctahedron]. Cu has 4 Pd at 2.59 Å and 8 Cu at 2.59 Å [cuboctahedron]. The shortest Pd–Pd distance is 3.66 Å.", "Formation energy: −0.098 eV per atom, from fcc Pd (space group Fm-3m, ferromagnetic in PBEsol, unlike the real metal) and fcc Cu (space group Fm-3m).", "Magnetism: no moments. No lower state came from starting with parallel spins.", "Band gap (PBEsol): none, so it is a metal. The density of states at the Fermi level, averaged over about 0.1 eV, is 0.38 per eV per atom."]}, "run_times": {"this_calculation": ["VASP, PBEsol single point, 3 runs (4 atoms, light settings): from 8 s (500 k-points) to 15 s (500 k-points, spin-polarised) on 16 vCPUs (AMD EPYC), summing to 37 s.", "The learned potential PET-OMat, finite-difference Hessian to precondition DFT's relaxation, 2 runs (4 atoms): 5 to 6 s each on 4 vCPUs (AMD EPYC).", "VASP, PBEsol relaxation, 2 runs (4 atoms, 3 steps): 20 s (500 k-points) and 37 s (2,916 k-points) on 16 vCPUs.", "VASP, PBEsol single point with band energies (4 atoms, 11×11×11 k-mesh, bands at 91 k-points): 24 s on 16 vCPUs (AMD EPYC).", "Together these used 32 vCPU-minutes."]}}